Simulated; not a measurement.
{"formula": "RbGaGeSe3", "space_group": "Cmcm", "property": "refractive index and optical absorption", "method": {"name": "r²SCAN+rVV10 by independent particles, moved to HSE06's gap, without excitons, local fields, phonons or spin–orbit coupling", "program": "dft", "known_error": "In our tests on 54 crystals with direct gaps over 1.2 eV, it missed the refractive index measured below the gap by 3% on average, while Abbe numbers were about a quarter too high, and absorption near the edge was often only half the measured."}, "notes": ["The onsets share the error of HSE06's gap. In our tests on 150 semiconductors to which it gave 1 to 4 eV, HSE06 missed the measured gap by 0.3 eV on average, and was up to about 1 eV too narrow in ionic ones.", "Coordinates of k are in the reciprocal axes of the conventional cell."], "caution": "Some of these results are doubtful; see the notes after them.", "structure": {"cell": {"a": 4.041, "b": 15.169, "c": 10.696}, "sites": [["Rb", "4c", 0, 0.2612, 0.25], ["Ga", "4c", 0, 0.5457, 0.25], ["Ge", "4a", 0, 0, 0], ["Se", "4c", 0, 0.9466, 0.25], ["Se", "8f", 0, 0.3755, 0.5595]], "relaxed_in": "r²SCAN+rVV10", "starting_structure": "a calculated one from the Open Quantum Materials Database"}, "values": {"refractive_index_at_long_wavelengths": 2.95, "electronic_permittivity": 8.68, "refractive_index_at_589_nm": 2.84, "refractive_index_at_589_nm_by_polarisation": {"along a": 3.15, "along b": 2.78, "along c": 2.84}, "birefringence_at_long_wavelengths": 0.854, "birefringence_at_589_nm": 0.371, "abbe_number": null, "onset_of_direct_absorption_at_1_per_μm_eV": 1.39, "onset_above_band_gap_eV": 0.39, "onset_of_direct_absorption_at_10_per_μm_eV": 1.48, "direct_absorption_at_589_nm_per_μm": 11, "efficiency_of_an_ideal_solar_cell_0.5_μm_thick_by_direct_absorption_percent": 21.3}, "ground_state": {"method": "r²SCAN+rVV10", "program": "dft", "energy_above_hull_meV_per_atom": 94, "magnetic_order": "none"}, "notes_on_the_results": {"notes": ["Every transition is moved up by 0.39 eV, which makes the least direct gap 1.39 eV, as in HSE06. The band gap in HSE06 is 1.00 eV, and without phonons nothing is absorbed between the two.", "The transition across r²SCAN+rVV10's least direct gap, at a point near k = (0.19, 0, 0), is allowed: its Kane energy 2|p|²/m is 2.34 eV, as a mean over polarisations (0.00 along a, 0.00 along b and 7.0 along c).", "Some polarisation reaches 1 per μm at 1.39 eV, and at 2.78 eV all of them do, a spread of 1.39 eV. By axis, it is first reached at 2.49 eV along a, 2.78 eV along b and 1.39 eV along c.", "Up to 8 eV, the mean ε₂, smoothed by 0.1 eV, has peaks of 6.3 at 1.6 eV, 11 at 3.9 eV and 13 at 5.0 eV.", "Light of 589 nm lies above the direct gap, so the index there is the real part of a complex one, which we haven't tested and which can change fast with the wavelength. The mean index rises by 0.1408 from 656 to 486 nm, for an Abbe number of 13.1, which doesn't count, since the crystal absorbs at or near those wavelengths.", "Sunlight (AM1.5G) offers 48.4 mA/cm² above the band gap of 1.00 eV, of which a film 500 nm thick on a mirror, with no reflection at its front, absorbs 33.2 by direct transitions. With only the radiative loss of a perfect absorber with that gap, a film's efficiency would be 21.3%. With so indirect a gap a real film also absorbs with a phonon's help, as silicon does, and could be far more efficient.", "The remaining notes are on the crystal's structure and ground state.", "At its size, the gap in r²SCAN+rVV10 is typically 20 to 40% too narrow, by our tests, and can be under half the real one."]}, "run_times": {"this_property": ["HSE06 single point with band energies (12 atoms, 81 k-points, bands at 3 k-points): 70 s on 16 vCPUs (Intel Xeon).", "r²SCAN+rVV10 single point with independent-particle optics (12 atoms, 120 k-points, 60-point k-mesh for the optics, 143 bands, k·p interpolation between the k-points): 45 s on 4 vCPUs (AMD EPYC).", "r²SCAN+rVV10 single point with independent-particle optics (12 atoms, 120 k-points, 1 k-point for the optics, 19 empty bands): 63 s on 4 vCPUs (Intel Xeon).", "Together these used 26 vCPU-minutes."]}}